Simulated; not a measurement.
{"formula": "BaY2PdO5", "space_group": "P4/mbm", "property": "band gap", "method": {"name": "HSE06, without phonons or spin–orbit coupling, but for the values that name the coupling", "program": "dft", "known_error": "We have no test on such crystals, and in our tests on nine compounds of Pd, Pt or Ir without moments, none an oxide, fluoride or chloride, HSE06 missed the measured gap by 0.3 eV on average, either way."}, "notes": ["If this gap lies between the filled and the empty d levels of Pd, excitations within that shell can absorb light far below it.", "HSE06's band edges were sought on its k-mesh, at points where the ground state's bands lie at or near their edges, and where its own levels pointed to a narrower gap. So a place that symmetry doesn't fix is usually taken from those bands, and is only rough.", "Coordinates of k are in the reciprocal axes of the conventional cell."], "structure": {"cell": {"a": 6.526, "c": 5.86}, "sites": [["Ba", "2a", 0, 0, 0], ["Y", "4h", 0.1736, 0.6736, 0.5], ["Pd", "2d", 0, 0.5, 0], ["O", "2b", 0, 0, 0.5], ["O", "8k", 0.3593, 0.8593, 0.2587]], "relaxed_in": "r²SCAN", "starting_structure": "a measured one from the Crystallography Open Database"}, "values": {"band_gap_eV": 3.9, "gap_type": "indirect", "valence_top_at": "Z", "conduction_bottom_at": "near k = (0.32, 0.25, 0.5)", "least_direct_gap_eV": 4.06, "least_direct_gap_at": "near k = (0.18, 0.18, 0.42)", "band_gap_with_spin_orbit_eV": 3.89}, "ground_state": {"method": "r²SCAN", "program": "dft", "energy_above_hull_meV_per_atom": 0, "band_gap_eV": 2.52, "magnetic_order": "none"}, "notes_on_the_results": {"notes": ["The gap with spin–orbit coupling is HSE06's, less the 0.01 eV that the coupling takes from the gap in r²SCAN on this structure."]}, "run_times": {"this_property": ["HSE06 single point with band energies (18 atoms, 36 k-points, bands at 6 k-points): 92 s on 16 vCPUs (AMD EPYC).", "r²SCAN+SOC single point with band energies (18 atoms, 36 k-points, with a search for the band edges): 2.4 min on 16 vCPUs (AMD EPYC).", "Together these used 62 vCPU-minutes.", "Of these, the runs added for a study of the band edges with spin–orbit coupling used 38 vCPU-minutes."]}}